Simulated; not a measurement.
{"formula": "Sr2Mn2O5", "space_group": "Pbam", "property": "surface energy and band edges", "of": {"face": "(0 1 0)", "termination": "half a plane of O, with O at 1.12 Å and Mn at 1.30 Å beneath it as cut"}, "method": {"name": "r²SCAN+U (U = 1.7 eV on Mn) on a slab, with HSE06 for the band edges that are marked so", "program": "dft", "known_error": "Magnets with a gap are untested, and on ten faces of other crystals ionisation energies were on average 0.8 eV too low in r²SCAN and 0.4 eV off in HSE06, and up to 1.7 and 1.1 too low. No slab in those tests had a U."}, "notes": ["The slab was started in the crystal's magnetic order, and no other was tried at the face.", "The band edges are the crystal's own, and leave out the face's states in the gap.", "The moments are sizes, for each element's outermost atoms, however deep those lie. Each is within a sphere whose radius is about 0.4 of its atom's shortest bond, so a change in that bond at the face changes the value by that alone.", "The cut leaves half of one plane on each side, and a face that ends in a whole plane can have very different values.", "The cut breaks 19.0 Sr–O (2.62 to 2.67 Å) and 4.7 Mn–O (1.95 Å) bonds per nm², for the two new faces together.", "In the slab's middle, the orbitals that have a U started from the crystal's own filling. Near its faces they went on from a thinner slab's, which had started from that too. The free atoms were slightly shaken. The outer ions' other fillings weren't searched, and one may lie lower.", "The slab is bare and stoichiometric. A learned potential (PET-OMat) chose its cut and starting positions, from which r²SCAN+U relaxed it, with its middle held. A reconstruction may have been missed.", "The remaining notes are on the crystal's structure and ground state.", "In our tests on oxides, the gap in r²SCAN with a U missed measured ones by 0.5 eV on average, and was about as often too wide as too narrow.", "r²SCAN+U can choose the wrong magnetic order, or give one to a crystal that really has none."], "caution": "Some of these results are doubtful; see the notes after them.", "values": {"surface_energy_J_per_m2": 1.19, "ionisation_energy_eV": 5.69, "electron_affinity_eV": 3.72, "ionisation_energy_hse06_eV": 6.26, "electron_affinity_hse06_eV": 3.12, "gap_at_face_eV": 1.17, "filled_surface_states_above_valence_top_eV": 0.46, "empty_surface_states_below_conduction_bottom_eV": 0.34, "tensile_surface_stress_averaged_over_directions_N_per_m": -0.1, "outer_atoms_move_out_from_slab_middle_A": {"O": -0.25}, "moment_within_spheres_of_topmost_atoms_μB": {"Mn": 3.14}, "their_moment_within_spheres_in_the_crystal_μB": {"Mn": 3.19}}, "structure": {"cell": {"a": 5.519, "b": 10.772, "c": 3.815}, "sites": [["Sr", "4g", 0.2106, 0.1358, 0], ["Mn", "4h", 0.237, 0.3792, 0.5], ["O", "2b", 0, 0, 0.5], ["O", "4g", 0.2112, 0.3961, 0], ["O", "4h", 0.0318, 0.7275, 0.5]], "relaxed_in": "r²SCAN+U (U = 1.7 eV on Mn)", "starting_structure": "a measured one from the Crystallography Open Database", "slab": {"atoms": 72, "thickness_A": 21.5, "surface_cell": {"a": 5.52, "b": 7.63, "gamma": 90.0}}}, "ground_state": {"method": "r²SCAN+U", "program": "dft", "energy_above_hull_meV_per_atom": 0, "magnetic_order": "antiferromagnetic"}, "notes_on_the_results": {"notes": ["In HSE06 the crystal and the slab may have their open shells in different states, so its band edges are less sure.", "Another cut of this face gives 1.15 J/m²."]}, "run_times": {"this_property": ["The learned potential PET-OMat, first guess at the structure, which DFT may not use (36 atoms): 11 s on 4 vCPUs (AMD EPYC).", "The learned potential PET-OMat, screening and relaxations of candidate slabs, 6 runs: from 9 s (at most 96 atoms) to 7.2 min (at most 200 atoms, 8 faces) on 16 vCPUs (AMD EPYC), summing to 14 min.", "r²SCAN+U relaxation in a fixed cell, 15 runs (spin-polarised): from 72 s (36 atoms, 30 k-points, 5 steps) to 20 min (180 atoms, 6 k-points, cell with vacuum, 6 steps) on 16 vCPUs, summing to 65 min.", "r²SCAN+U single point, 20 runs (spin-polarised): from 8 s (36 atoms, 30 k-points) to 8.7 min (180 atoms, 12 k-points, cell with vacuum) on 16 vCPUs, summing to 41 min.", "r²SCAN+U single point with band energies, 5 runs (spin-polarised, cell with vacuum): from 3.1 min (108 atoms, 6 k-points, bands at 17 k-points) to 27 min (180 atoms, 12 k-points, bands at 17 k-points) on 16 vCPUs, summing to 47 min.", "r²SCAN+U single point with band energies (36 atoms, 16 k-points, bands at 1 k-point, spin-polarised): 49 s on 4 vCPUs (Intel Xeon).", "HSE06 single point with band energies (36 atoms, 16 k-points, bands at 2 k-points, spin-polarised): 98 s on 16 vCPUs (Intel Xeon).", "HSE06 single point, 2 runs (36 atoms, 6 k-points, spin-polarised, cell with vacuum): 15 to 18 min each on 16 vCPUs (AMD EPYC).", "HSE06 single point, 3 runs (spin-polarised, cell with vacuum): from 91 min (72 atoms, 6 k-points) to 4.9 h (108 atoms, 6 k-points) on 32 vCPUs, summing to 8.0 h.", "Together these used 311 vCPU-hours.", "These runs were for 5 cuts of its faces together."]}}